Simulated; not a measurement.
{"formula": "Ge", "space_group": "P6_3/mmc", "property": "electric field gradients and quadrupole couplings", "method": {"name": "r²SCAN", "program": "dft", "known_error": "In our tests on 74 crystals, 83 quadrupole couplings of various elements lay typically 10% from the measured ones, and within 25% four times in five, though small ones can be far off."}, "notes": ["The gradients are for atoms at rest. Vzz is the tensor's principal value of largest size. A coupling is the size of eQVzz/h, for the isotope's tabulated quadrupole moment Q (Stone, IAEA, INDC(NDS)-0833, 2021). A site's number counts its element's sites in the structure's order."], "caution": "The crystal's structure or ground state is in some doubt; see the notes after the results.", "structure": {"cell": {"a": 4.004, "c": 13.144}, "sites": [["Ge", "4e", 0, 0, 0.0932], ["Ge", "4f", "1/3", "2/3", 0.1559]], "relaxed_in": "r²SCAN", "starting_structure": "a calculated one from the Materials Project"}, "values": {"sites": {"Ge1": {"Vzz_1e21_V_per_m2": 0.44, "asymmetry": 0.0, "Vzz_axis": "along c (towards a neighbouring Ge)", "isotope": "73Ge", "quadrupole_coupling_size_MHz": 2.06, "highest_NQR_line_MHz": 0.344}, "Ge2": {"Vzz_1e21_V_per_m2": 0.6, "asymmetry": 0.0, "Vzz_axis": "along c (towards a neighbouring Ge)", "isotope": "73Ge", "quadrupole_coupling_size_MHz": 2.85, "highest_NQR_line_MHz": 0.474}}}, "ground_state": {"method": "r²SCAN", "program": "dft", "energy_above_hull_meV_per_atom": 8, "magnetic_order": "none"}, "notes_on_the_results": {"notes": ["By Löwdin's projections, Ge1's p orbital along the axis of Vzz holds 0.89 electrons, and the two across it 0.90 each on average; Ge2's p orbital along the axis of Vzz holds 0.89 electrons, and the two across it 0.90 each on average. These counts move charge from anions to cations, so they compare only between sites with like neighbours, and to about 0.03 electron. So small an imbalance says little about the gradient.", "The remaining notes are on the crystal's structure and ground state.", "Another structure of this formula, a measured one (COD 9011999) in space group Fd-3m, lies 7 meV per atom below the crystal.", "In r²SCAN, a gap as narrow as this crystal's is often half the real one, or less."]}, "run_times": {"this_property": ["r²SCAN single point with electric field gradients (8 atoms, 243 k-points): 5 s on 4 vCPUs (AMD EPYC).", "r²SCAN single point (8 atoms, 243 k-points): 8 s on 4 vCPUs (AMD EPYC).", "Together these used 52 vCPU-seconds."]}}